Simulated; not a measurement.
{"series": "Knocking GeH off Ge(100)-(2×1), with one H on each dimer atom, from atom 48", "what_changes": "the kick's angle from the normal, at one azimuth", "about": "These values are gathered from the members' own records, and the series may have further members that aren't given here. A pair of members is compared in the methods that have both. The methods disagree on it if two put it in opposite orders, each by more than any stated margin, and it's otherwise too close to tell if one is within that margin. Signs are counted likewise. A percentage is null where the mean size is within the margin. Agreement between methods doesn't show that they're right.", "quantities": [{"quantity": "the least kick that takes it off, in eV", "methods_and_checks": ["Molecular dynamics in r²SCAN in VASP, on few k-points, with each threshold found to within 3%. Where surfaces are compared, each has one site, chosen for its few bonds to the host, and beside a foreign atom if any is. It needn't be the easiest site. A group's atoms all get the same velocity, and the threshold for a recoil of just one of them could be quite different. A sample was searched again in other functionals. Three thresholds in r²SCAN were checked against electron-beam damage. A threshold's largest part is the energy to free an atom, which was checked by 24 elements' cohesive energies, without zero-point or spin–orbit terms. In r²SCAN those are a mean of 0.36 eV (6%) off, and the differences between elements 0.51 eV (25%), of which 94% have the right sign. The three thresholds meet the marks that were set beforehand, but those differences miss theirs, of 20%, so a comparison between elemental solids is rough."], "members": [{"member": "0°", "note": "After a weaker kick it comes back while moving fast sideways, and might then bounce off.", "r²SCAN": 7.81, "PBEsol": 7.31, "RPBE": 6.03}, {"member": "25°", "r²SCAN": 7.4}, {"member": "50°", "note": "After a weaker kick it comes back while moving fast sideways, and might then bounce off.", "r²SCAN": 10.3}]}, {"quantity": "the frozen removal energy, in eV", "methods_and_checks": ["In VASP, on few k-points. The energy to take the kicked atoms far away with every atom frozen, theirs and the slab's, as single points on the r²SCAN structure. The slab and the free atoms are each neutral, and each the lowest that a few starting spins led to. The other methods start from r²SCAN's electronic states, and only rVV10 has long-range dispersion. Nothing relaxes, so it's more than a desorption energy. It can't be measured."], "members": [{"member": "0°", "r²SCAN": 5.84, "r²SCAN+rVV10": 6.01, "PBEsol": 5.84, "RPBE": 4.89, "HSE06": 5.93}, {"member": "25°", "r²SCAN": 5.84, "r²SCAN+rVV10": 6.01, "PBEsol": 5.84, "RPBE": 4.89, "HSE06": 5.93}, {"member": "50°", "r²SCAN": 5.84, "r²SCAN+rVV10": 6.01, "PBEsol": 5.84, "RPBE": 4.89, "HSE06": 5.93}], "agreement": {"margin": 0.1, "all methods": {"on_each_member's_sign": {"agree": 3, "disagree": 0}, "on_each_pair's_order": {"agree": 0, "disagree": 0, "too_close_to_tell": 3}}, "r²SCAN+rVV10 against r²SCAN": {"on_each_member's_sign": {"agree": 3, "disagree": 0}, "on_each_pair's_order": {"agree": 0, "disagree": 0, "too_close_to_tell": 3}, "mean_difference": 0.17, "mean_absolute_difference_as_percent_of_the_mean_size": 2.9, "mean_absolute_difference_in_changes_between_members_as_percent_of_their_mean_size": null}, "PBEsol against r²SCAN": {"on_each_member's_sign": {"agree": 3, "disagree": 0}, "on_each_pair's_order": {"agree": 0, "disagree": 0, "too_close_to_tell": 3}, "mean_difference": 0.0, "mean_absolute_difference_as_percent_of_the_mean_size": 0.0, "mean_absolute_difference_in_changes_between_members_as_percent_of_their_mean_size": null}, "RPBE against r²SCAN": {"on_each_member's_sign": {"agree": 3, "disagree": 0}, "on_each_pair's_order": {"agree": 0, "disagree": 0, "too_close_to_tell": 3}, "mean_difference": -0.95, "mean_absolute_difference_as_percent_of_the_mean_size": 16.3, "mean_absolute_difference_in_changes_between_members_as_percent_of_their_mean_size": null}, "HSE06 against r²SCAN": {"on_each_member's_sign": {"agree": 3, "disagree": 0}, "on_each_pair's_order": {"agree": 0, "disagree": 0, "too_close_to_tell": 3}, "mean_difference": 0.09, "mean_absolute_difference_as_percent_of_the_mean_size": 1.5, "mean_absolute_difference_in_changes_between_members_as_percent_of_their_mean_size": null}}}]}